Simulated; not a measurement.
{"about": "The threshold displacement energy is the least kinetic energy that one atom of a crystal has to be given for a defect to be left behind. It decides which ions and electrons damage the crystal in plasma etching, ion implantation and electron microscopy, and it depends strongly on the direction of the kick.", "case": "Hf, bonded to 7 O, in HfO2 (monoclinic baddeleyite structure), kicked in one direction (random direction 1, along [−0.66 0.46 −1], 10° from pointing at a bonded neighbour)", "series": ["Displacing Hf, bonded to 7 O, in HfO2 (monoclinic baddeleyite structure), as the kick's direction (indexed in axes of about 5.1, 5.2 and 5.3 Å, with β = 99°) changes", "Displacing an atom A, bonded to 7 X, in crystals AX2 of the monoclinic baddeleyite structure, with the kick's direction fixed (random direction 1, along [−0.66 0.46 −1], 10° from pointing at a bonded neighbour), as the crystal changes"], "method": "Born–Oppenheimer molecular dynamics in r²SCAN, in VASP (plane waves to 400 eV, the PAW files Hf_pv, O_GW_new, the Γ point alone, no spin, and Gaussian smearing of 0.1 eV), in a cell of 192 atoms at the lattice constants of r²SCAN. One atom of the relaxed crystal is given the kick, and our own velocity Verlet integrator moves the atoms on VASP's forces. Friction on the half of the atoms that lie farthest from the kick stands in for the rest of the crystal. A trajectory ends once every atom is back on a site of its own element, though not necessarily its first one, or once the damage has stopped changing. What is left is then relaxed, and counts as damage if an atom is still out of place and the cell lies over 0.5 eV above the perfect one. The kick is raised in strides of 20%, or more while no atom gets far, and the first stride that leaves damage is halved. Where an atom first went over 1.8 bonds and came back, at under two thirds of the threshold, the kicks 9.5% on either side are tried too.", "limits": "The nuclei are classical and start at rest, with no thermal or zero-point motion, which would blur the threshold. The electrons stay in their lowest state without spin, so excited states and doping play no part. The cell as a whole is neutral, though a vacancy and an interstitial in it can take opposite charges. Damage counts as lasting if it's still there at the end, however small the barrier to its healing, so much of it may not survive at room temperature. A stronger kick doesn't always leave more damage, and a narrow window of damage can be missed between the kicks that were tried, or below them.", "tests_of_the_method": "The cell's size, the friction and the rules for ending a trajectory were tested without DFT, on 180 thresholds in eight classical models of Si, diamond, SiC, GaN, CdTe, quartz and MgO, against longer runs in cells of about 4,000 atoms with no friction, and with the damage relaxed in both. Of the thresholds for any damage, 60% were the same and 86% within 20%, but 8% differed by over a factor of 1.5, and those for a vacancy and an interstitial did about as well. In the same models a search in steps of 9.5% found a lower window of damage in a tenth of the cases, a median 30% lower. The PAW files' errors at short range are from two free atoms' energy in r²SCAN, in VASP at 400 eV, less that with all electrons, in PySCF. Of 24 relaxed vacancy–interstitial pairs that were drawn at random (in Al2O3, AlN, GaAs, Ge, MgO, Si3N4, SiC, SiGe, SiO2), and run for 0.5 ps at about 250 K, 24 lasted. ", "lab_check": "In oxides this method missed its check against measurements. It sets r²SCAN's least threshold for a vacancy and an interstitial, over 10 to 16 directions, against one study's least threshold for each atom, as measured by irradiation with electrons: Al in Al2O3, 16.4 against 18 eV (−9%, Radiation Effects 74, 181 (1983)); O in Al2O3, 21.6 against 76 eV (−72%, Radiation Effects 74, 181 (1983)); O in MgO, 19.7 against 49 eV (−60%, J. Chem. Phys. 90, 807 (1989)). Other measurements for O in Al2O3 run from 40 to 90 eV. The median error is 60%, against a pass mark of 25%. Of the 3 pairs whose measured values differ by a factor of 1.5 or more, 3 are in the right order, against a mark of 80%, and the error in their log ratios is 81% of those ratios' size, against a mark of 50%. That is 3 of the 6 atoms that were planned, and the rest were left out for their cost and their little use in chips. Our damage may be among any element and has to last only a picosecond or less, whereas a measurement is put down to one element, and sees only defects that last far longer. The cause of the miss isn't known. These lowest pairs were each run for 0.5 ps at about 280 K and at 890 K. That of O in Al2O3 healed in one of its two runs, but the next lowest, at 23.7 eV, lasted, as did the other two.", "crystal_in_r²SCAN": {"name": "HfO2 (monoclinic baddeleyite structure)", "axes_in_which_directions_are_indexed_Å": {"a": [5.091, 0.0, -0.01], "b": [0.0, 5.159, 0.0], "c": [-0.857, 0.0, 5.198]}, "volume_per_atom_Å³": 11.37, "masses_Da": {"Hf": 178.49, "O": 16.0}, "shortest_distance_between_the_supercell's_images_Å": 13.4, "the_struck_atom's_bonds_Å": {"O": [2.03, 2.04, 2.13, 2.13, 2.15, 2.23, 2.24]}, "the_struck_atom's_Bader_charge": 2.63, "mean_Bader_charges": {"Hf": 2.63, "O": -1.32}}, "direction": {"name": "random direction 1, along [−0.66 0.46 −1], 10° from pointing at a bonded neighbour", "unit_vector": [-0.403, 0.38, -0.833], "atoms_near_its_line": [{"element": "O", "ahead_Å": 0.69, "aside_Å": 1.91}, {"element": "O", "ahead_Å": 0.87, "aside_Å": 1.94}, {"element": "O", "ahead_Å": 2.21, "aside_Å": 0.38}, {"element": "Hf", "ahead_Å": 2.81, "aside_Å": 1.91}, {"element": "Hf", "ahead_Å": 3.08, "aside_Å": 1.76}, {"element": "O", "ahead_Å": 4.23, "aside_Å": 1.31}]}, "threshold_displacement_energy_in_r²SCAN": {"for_any_lasting_damage": {"eV": 59.0, "between_eV": [56.3, 61.6]}, "for_a_vacancy_and_an_interstitial": {"eV": 59.0, "between_eV": [56.3, 61.6]}, "about": "Each is the middle of the two kicks that it lies between. The second needs an empty site: one that is left over when as many sites as possible are each given an atom of their own, within 0.8 of their shortest bond, or 0.65 for an atom of another element that has a nearer site. The second is usually sought up to three times the first, or 153 eV. The first also counts switched bonds and swapped atoms, if they cost over 0.5 eV. Either counts damage among any of the crystal's elements, and not only the struck one."}, "kicks_tried_in_r²SCAN": [{"kick_eV": 11.9, "outcome": "no damage: the crystal healed", "farthest_move_of_the_struck_atom_Å": 1.22, "most_kinetic_energy_of_another_atom_eV": 1.2, "fs": 170, "steps": 48, "drift_in_energy_as_percent_of_the_kick": 1.0}, {"kick_eV": 17.2, "outcome": "no damage: the crystal healed", "farthest_move_of_the_struck_atom_Å": 1.51, "most_kinetic_energy_of_another_atom_eV": 2.1, "fs": 194, "steps": 57, "drift_in_energy_as_percent_of_the_kick": 1.1}, {"kick_eV": 20.6, "outcome": "no damage: the crystal healed", "farthest_move_of_the_struck_atom_Å": 1.69, "most_kinetic_energy_of_another_atom_eV": 2.7, "fs": 216, "steps": 65, "drift_in_energy_as_percent_of_the_kick": 1.0}, {"kick_eV": 24.8, "outcome": "no damage: the crystal healed", "farthest_move_of_the_struck_atom_Å": 1.89, "most_kinetic_energy_of_another_atom_eV": 3.5, "fs": 311, "steps": 92, "drift_in_energy_as_percent_of_the_kick": 1.5}, {"kick_eV": 29.7, "outcome": "no damage: the crystal healed", "farthest_move_of_the_struck_atom_Å": 2.2, "most_kinetic_energy_of_another_atom_eV": 4.5, "fs": 356, "steps": 111, "drift_in_energy_as_percent_of_the_kick": 1.6}, {"kick_eV": 35.7, "outcome": "no damage: the crystal healed", "farthest_move_of_the_struck_atom_Å": 2.58, "most_kinetic_energy_of_another_atom_eV": 5.8, "fs": 390, "steps": 127, "drift_in_energy_as_percent_of_the_kick": 1.2}, {"kick_eV": 42.8, "outcome": "no damage: the crystal healed", "farthest_move_of_the_struck_atom_Å": 3.01, "most_kinetic_energy_of_another_atom_eV": 7.3, "fs": 370, "steps": 123, "drift_in_energy_as_percent_of_the_kick": 0.7}, {"kick_eV": 51.4, "outcome": "no damage: the crystal healed", "farthest_move_of_the_struck_atom_Å": 3.55, "most_kinetic_energy_of_another_atom_eV": 9.2, "fs": 361, "steps": 133, "drift_in_energy_as_percent_of_the_kick": 0.7}, {"kick_eV": 56.3, "outcome": "no damage: the crystal healed", "farthest_move_of_the_struck_atom_Å": 3.87, "most_kinetic_energy_of_another_atom_eV": 10.3, "fs": 370, "steps": 142, "drift_in_energy_as_percent_of_the_kick": -0.3}, {"kick_eV": 61.6, "outcome": "damage (empty sites: 1 Hf and 1 O; atoms between sites or sharing one: 1 Hf and 1 O; atoms that are shifted, but keep their neighbours: 1 O)", "farthest_move_of_the_struck_atom_Å": 5.0, "most_kinetic_energy_of_another_atom_eV": 11.5, "stored_energy_eV": 12.94, "fs": 1373, "steps": 407, "drift_in_energy_as_percent_of_the_kick": 1.4}], "course_of_the_weakest_damaging_kick_in_r²SCAN": {"kick_eV": 61.6, "columns": ["fs", "the struck atom's distance from its site, Å", "its kinetic energy, eV", "the cell's potential energy, eV"], "rows": [[8.2, 0.66, 54.8, 6.19], [12.43, 0.97, 44.32, 11.41], [18.92, 1.38, 33.04, 15.42], [28.21, 1.9, 25.53, 26.51], [42.82, 2.6, 17.2, 29.57], [61.91, 3.3, 8.7, 30.71], [93.93, 4.07, 3.7, 37.55], [138.92, 4.42, 0.4, 44.06], [207.36, 4.09, 0.21, 35.67], [309.34, 3.79, 0.17, 34.47], [463.69, 3.49, 0.36, 28.44], [694.69, 4.35, 0.06, 22.81], [1043.43, 4.99, 0.04, 18.14]], "highest_potential_energy": {"eV": 45.07, "as_percent_of_the_kick": 73, "fs": 129.7, "the_struck_atom's_distance_from_its_site_Å": 4.4}, "most_kinetic_energy_of_another_atom": {"element": "O", "eV": 11.53, "fs": 18.0}, "closest_approaches_Å": {"Hf–Hf": 2.09, "Hf–O": 1.54, "O–O": 1.73}, "error_of_the_PAW_files_for_two_free_atoms_that_close_as_percent_of_the_kick": {"Hf–Hf": -0.2, "Hf–O": 0.1}}, "what_it_leaves_in_r²SCAN": {"kick_eV": 61.6, "the_struck_atom_ends": "between sites, 4.9 Å from its start", "empty_sites": [{"element": "Hf", "from_the_struck_atom's_site_Å": 0.0}, {"element": "O", "from_the_struck_atom's_site_Å": 2.03}], "atoms_out_of_place": 3, "those_atoms": [{"atom": "the struck Hf (number 0)", "moved_Å": 4.93, "nearest_site": "O", "from_that_site_Å": 1.92, "from_the_nearest_empty_site_or_its_periodic_image_Å": 4.71, "neighbours_Å": [["O", 1.94], ["O", 1.98], ["O", 2.01], ["O", 2.01], ["O", 2.15], ["O", 2.22], ["O", 2.69], ["Hf", 2.78]]}, {"atom": "another O (number 45)", "moved_Å": 2.03, "nearest_site": "O", "from_that_site_Å": 1.21, "from_the_nearest_empty_site_or_its_periodic_image_Å": 6.82, "neighbours_Å": [["Hf", 2.11], ["Hf", 2.16], ["O", 2.26], ["O", 2.29], ["Hf", 2.37], ["Hf", 2.38]]}, {"atom": "another O (number 46)", "moved_Å": 1.08, "nearest_site": "O", "from_that_site_Å": 1.08, "from_the_nearest_empty_site_or_its_periodic_image_Å": 6.52, "neighbours_Å": [["Hf", 2.01], ["Hf", 2.2], ["Hf", 2.25]], "note": "It keeps the neighbours that it started with."}], "atoms_that_took_a_like_atom's_site": 2, "stored_energy_eV": 12.94, "stored_as_percent_of_the_kick": 21}, "energies_by_method": {"about": "Single points in VASP, without spin, on the r²SCAN structures from the kick of 61.6 eV, each less the perfect cell's energy in the same method. They show how far the methods agree on the energies behind the threshold, and aren't thresholds themselves.", "potential_energy_of_its_highest_frame": {"r²SCAN": {"eV": 45.08}, "PBEsol": {"eV": 42.21, "percent_over_r²SCAN": -6.4}, "RPBE": {"eV": 44.58, "percent_over_r²SCAN": -1.1}, "HSE06": {"eV": 45.48, "percent_over_r²SCAN": 0.9}, "with_other_settings": {"r²SCAN on four k-points": {"eV": 45.08, "percent_over_r²SCAN": 0.0}, "r²SCAN at 900 eV, with the PAW files Hf_sv_GW, O_h_GW": {"eV": 46.22, "percent_over_r²SCAN": 2.5}}, "the_methods_agree_on_its_sign": true}, "energy_stored_in_the_relaxed_damage": {"r²SCAN": {"eV": 12.94}, "PBEsol": {"eV": 12.09, "percent_over_r²SCAN": -6.6}, "RPBE": {"eV": 12.86, "percent_over_r²SCAN": -0.7}, "HSE06": {"eV": 13.1, "percent_over_r²SCAN": 1.2}, "with_other_settings": {"r²SCAN on four k-points": {"eV": 12.95, "percent_over_r²SCAN": 0.1}, "r²SCAN at 900 eV, with the PAW files Hf_sv_GW, O_h_GW": {"eV": 13.38, "percent_over_r²SCAN": 3.3}}, "the_methods_agree_on_its_sign": true}, "spin": "In r²SCAN, a start from parallel moments on the atoms around the damage finds no lower state with spin."}, "projectiles_from_r²SCAN's_threshold_for_any_damage": {"about": "The least energy with which each could hand a free atom of this element 59.0 eV, in one head-on collision. These aren't a real ion's thresholds: it loses energy on its way in and pushes on several atoms at once, but in a compound can hand on more by way of another element's atom.", "ions_eV": {"H": 2640.0, "He": 688.0, "B": 274.0, "F": 170.0, "Ar": 98.7, "As": 70.8, "Xe": 60.4}, "electron_keV": 1760.0}, "structures": {"about": "Lengths are in Å, positions are Cartesian, and atoms are counted from 0.", "primitive_cell": {"symbols": ["Hf", "Hf", "Hf", "Hf", "O", "O", "O", "O", "O", "O", "O", "O"], "cell": [[5.0915, 0.0, -0.0104], [0.0, 5.1587, 0.0], [-0.8572, 0.0, 5.1976]], "positions": [[0.4599, 0.216, 4.1151], [3.7744, 4.9427, 1.0721], [3.3457, 2.7954, 3.6709], [0.8885, 2.3634, 1.5163], [0.2476, 3.8289, 0.1092], [3.9866, 1.3299, 5.078], [4.4152, 1.2495, 2.4792], [-0.181, 3.9092, 2.708], [2.0543, 0.856, 0.8077], [2.1799, 4.3027, 4.3795], [2.6085, 3.4354, 1.7807], [1.6257, 1.7234, 3.4065]]}, "struck_atom_of_the_primitive_cell": 0, "supercell_in_primitive_vectors": [[2, 0, 2], [1, -1, -2], [2, 2, 0]], "struck_atom_of_the_supercell": {"number": 0, "starts_at": [0.461, 0.216, 4.115]}, "supercell_after_the_kick_of_61.6_eV": {"symbols": ["Hf", "Hf", "Hf", "Hf", "O", "O", "O", "O", "O", "O", "O", "O", "Hf", "Hf", "Hf", "Hf", "O", "O", "O", "O", "O", "O", "O", "O", "Hf", "Hf", "Hf", "Hf", "O", "O", "O", "O", "O", "O", "O", "O", "Hf", "Hf", "Hf", "Hf", "O", "O", "O", "O", "O", "O", "O", "O", "Hf", "Hf", "Hf", "Hf", "O", "O", "O", "O", "O", "O", "O", "O", "Hf", "Hf", "Hf", "Hf", "O", "O", "O", "O", "O", "O", "O", "O", "Hf", "Hf", "Hf", "Hf", "O", "O", "O", "O", "O", "O", "O", "O", "Hf", "Hf", "Hf", "Hf", "O", "O", "O", "O", "O", "O", "O", "O", "Hf", "Hf", "Hf", "Hf", "O", "O", "O", "O", "O", "O", "O", "O", "Hf", "Hf", "Hf", "Hf", "O", "O", "O", "O", "O", "O", "O", "O", "Hf", "Hf", "Hf", "Hf", "O", "O", "O", "O", "O", "O", "O", "O", "Hf", "Hf", "Hf", "Hf", "O", "O", "O", "O", "O", "O", "O", "O", "Hf", "Hf", "Hf", "Hf", "O", "O", "O", "O", "O", "O", "O", "O", "Hf", "Hf", "Hf", "Hf", "O", "O", "O", "O", "O", "O", "O", "O", "Hf", "Hf", "Hf", "Hf", "O", "O", "O", "O", "O", "O", "O", "O", "Hf", "Hf", "Hf", "Hf", "O", "O", "O", "O", "O", "O", "O", "O"], "cell": [[8.4685, 0.0, 10.3744], [6.806, -5.1587, -10.4056], [10.183, 10.3175, -0.0208]], "positions": [[-1.89, 2.31, 0.33], [3.78, 4.96, 1.05], [3.59, 2.91, 3.74], [0.94, 2.49, 1.39], [0.27, 3.89, 0.18], [4.05, 1.46, 5.11], [4.36, 1.3, 2.5], [-0.16, 3.88, 2.75], [2.01, 0.88, 0.85], [2.16, 4.14, 4.45], [2.6, 3.41, 1.95], [-0.8, 1.48, 2.08], [6.4, 0.19, -1.09], [9.7, 4.95, -4.12], [9.32, 2.75, -1.53], [6.84, 2.37, -3.68], [6.2, 3.83, -5.09], [10.0, 1.26, -0.18], [10.43, 1.22, -2.76], [5.79, 3.9, -2.48], [8.05, 0.89, -4.42], [8.13, 4.26, -0.83], [8.57, 3.41, -3.43], [7.6, 1.68, -1.8], [5.51, 0.19, 4.16], [8.87, 4.91, 1.08], [8.4, 2.8, 3.73], [6.01, 2.35, 1.51], [5.33, 3.82, 0.11], [9.16, 1.28, 5.01], [9.52, 1.23, 2.44], [4.96, 3.97, 2.69], [7.16, 0.85, 0.82], [7.3, 4.45, 4.23], [7.71, 3.39, 1.77], [6.65, 1.77, 3.46], [4.62, 0.14, 9.22], [7.9, 4.99, 6.17], [7.69, 2.9, 8.23], [5.21, 2.47, 6.68], [4.58, 3.93, 5.3], [8.27, 1.47, 10.04], [8.78, 1.22, 7.58], [3.96, 3.85, 7.89], [6.18, 0.7, 6.14], [6.35, 4.38, 7.54], [7.39, 2.86, 6.24], [5.93, 1.81, 8.71], [5.59, 5.53, 4.05], [8.98, 9.9, 1.12], [8.5, 8.0, 3.69], [5.97, 7.53, 1.47], [5.34, 8.99, 0.05], [9.08, 6.44, 5.04], [9.5, 6.35, 2.47], [4.89, 9.08, 2.67], [7.14, 5.99, 0.8], [7.24, 9.48, 4.34], [7.63, 8.65, 1.74], [6.73, 6.97, 3.32], [11.68, 0.13, -1.25], [14.87, 4.97, -4.2], [14.39, 2.84, -1.58], [11.94, 2.42, -3.71], [11.26, 3.84, -5.11], [15.02, 1.33, -0.12], [15.44, 1.28, -2.74], [10.86, 3.91, -2.5], [13.17, 1.1, -4.59], [13.24, 4.34, -0.84], [13.62, 3.52, -3.4], [12.7, 1.75, -1.81], [10.67, 0.2, 4.08], [13.95, 4.94, 1.07], [13.52, 2.8, 3.67], [11.07, 2.34, 1.47], [10.43, 3.8, 0.09], [14.2, 1.33, 5.07], [14.64, 1.28, 2.52], [10.01, 3.85, 2.67], [12.3, 0.85, 0.72], [12.36, 4.29, 4.34], [12.82, 3.38, 1.75], [11.86, 1.65, 3.34], [9.85, 0.21, 9.23], [13.1, 4.98, 6.24], [12.69, 2.79, 8.85], [10.31, 2.37, 6.58], [9.62, 3.84, 5.23], [13.32, 1.33, 10.27], [13.75, 1.25, 7.66], [9.28, 3.99, 7.81], [11.46, 0.88, 5.93], [11.45, 4.24, 9.62], [11.98, 3.44, 6.95], [10.99, 1.74, 8.55], [11.5, 5.37, -1.09], [14.84, 10.07, -4.13], [14.39, 7.94, -1.54], [11.92, 7.51, -3.7], [11.28, 8.97, -5.11], [15.01, 6.49, -0.12], [15.43, 6.4, -2.7], [10.86, 9.08, -2.51], [13.04, 6.0, -4.4], [13.26, 9.52, -0.85], [13.63, 8.6, -3.42], [12.63, 6.92, -1.77], [10.63, 5.36, 4.07], [13.95, 10.11, 1.08], [13.52, 8.0, 3.65], [11.09, 7.51, 1.52], [10.49, 9.0, 0.05], [14.15, 6.49, 5.06], [14.61, 6.39, 2.45], [9.96, 8.96, 2.58], [12.2, 5.93, 0.83], [12.62, 9.63, 4.21], [12.85, 8.53, 1.68], [11.8, 6.92, 3.41], [9.8, 5.43, 9.28], [12.95, 10.17, 6.08], [12.66, 7.95, 8.8], [10.18, 7.52, 6.65], [9.45, 8.89, 5.34], [13.28, 6.47, 10.24], [13.74, 6.4, 7.66], [9.17, 9.08, 7.9], [11.39, 6.01, 5.97], [11.48, 9.43, 9.56], [11.91, 8.62, 6.91], [10.97, 6.86, 8.57], [15.76, 0.2, 4.13], [19.0, 4.91, 1.02], [18.61, 2.81, 3.65], [16.18, 2.39, 1.5], [15.52, 3.82, 0.09], [19.24, 1.35, 5.02], [19.68, 1.28, 2.42], [15.1, 3.89, 2.7], [17.34, 0.87, 0.77], [17.44, 4.32, 4.34], [17.87, 3.42, 1.75], [16.94, 1.68, 3.37], [16.56, 5.37, -1.11], [19.89, 10.09, -4.13], [19.44, 7.93, -1.58], [17.01, 7.49, -3.75], [16.41, 9.03, -5.11], [20.06, 6.44, -0.13], [20.65, 6.42, -2.74], [15.93, 9.07, -2.5], [18.3, 6.26, -4.48], [18.28, 9.42, -0.81], [18.65, 8.7, -3.37], [17.76, 6.83, -1.84], [15.71, 5.38, 4.09], [19.06, 10.11, 1.01], [18.54, 7.96, 3.7], [16.15, 7.53, 1.49], [15.52, 8.99, 0.09], [19.2, 6.49, 5.07], [19.55, 6.37, 2.5], [15.13, 9.11, 2.65], [17.3, 5.99, 0.8], [17.47, 9.55, 4.32], [17.92, 8.55, 1.75], [16.84, 6.94, 3.44], [14.9, 5.37, 9.28], [18.18, 10.1, 6.22], [17.77, 7.94, 8.82], [15.29, 7.54, 6.67], [14.75, 8.96, 5.28], [18.39, 6.5, 10.26], [18.82, 6.4, 7.67], [14.24, 9.03, 7.86], [16.43, 5.97, 6.01], [16.62, 9.51, 9.54], [17.08, 8.52, 6.91], [16.03, 6.9, 8.6], [20.81, 5.35, 4.11], [24.19, 10.28, 1.12], [23.72, 7.88, 3.7], [20.94, 7.51, 1.6], [20.65, 8.92, 0.06], [24.17, 6.59, 5.13], [23.47, 9.24, -0.62], [20.15, 9.05, 2.69], [22.33, 6.05, 0.76], [22.55, 9.39, 4.36], [22.89, 8.62, 1.77], [21.93, 6.86, 3.33]]}}, "run_times": ["r²SCAN relaxation of the crystal's own cell in VASP (12 atoms): 1,256 s on 16 vCPUs (AMD EPYC).", "r²SCAN relaxation in VASP (192 atoms): 913 s on 32 vCPUs (AMD EPYC).", "a leg of a r²SCAN trajectory in VASP, 20 runs (192 atoms): 1,272 to 7,473 s each on 32 vCPUs (AMD EPYC, Intel Xeon).", "r²SCAN relaxation after a trajectory, in VASP (192 atoms): 785 s on 32 vCPUs (AMD EPYC).", "single points in VASP (r²SCAN, PBEsol, RPBE), 3 runs (192 atoms): 320 to 484 s each on 32 vCPUs (AMD EPYC, Intel Xeon).", "single point in VASP (r²SCAN), 7 runs (192 atoms): 392 to 1,228 s each on 32 vCPUs (AMD EPYC, Intel Xeon).", "single points in VASP (r²SCAN, HSE06), 3 runs (192 atoms): 2,518 to 6,338 s each on 32 vCPUs (AMD EPYC).", "r²SCAN single point in VASP, with Bader's charges by critic2 (192 atoms): 284 s on 32 vCPUs (AMD EPYC)."]}